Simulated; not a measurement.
{"formula": "C10H14N8O2", "space_group": "P-1", "property": "effective masses", "method": {"name": "r²SCAN+rVV10 without spin–orbit coupling or phonons, as the bare bands' conductivity masses, averaged over each edge's carriers at 300 K", "program": "The DFT code and BoltzTraP2 26.3.1", "known_error": "We have no test on crystals of molecules, whose masses depend strongly on the functional, and whose real carriers often hop as small polarons."}, "notes": ["A carrier's mass is the harmonic mean over directions.", "The distance to the next band is the least at one k-point, among the states within 0.1 eV of the edge.", "Coordinates of k are in the reciprocal axes of the conventional cell."], "caution": "The crystal's structure or ground state is in some doubt; see the notes after the results.", "structure": {"cell": {"a": 5.927, "b": 7.199, "c": 7.406, "alpha": 103.78, "beta": 107.81, "gamma": 97.53}, "sites": [["C", "2i", 0.0346, 0.1679, 0.257], ["C", "2i", 0.0564, 0.7375, 0.4052], ["C", "2i", 0.1152, 0.6767, 0.2223], ["C", "2i", 0.1824, 0.9148, 0.7306], ["C", "2i", 0.2045, 0.2976, 0.4298], ["H", "2i", 0.074, 0.1351, 0.1213], ["H", "2i", 0.3228, 0.0204, 0.8588], ["H", "2i", 0.3815, 0.3616, 0.431], ["H", "2i", 0.3398, 0.3901, 0.0325], ["H", "2i", 0.3755, 0.7282, 0.0998], ["H", "2i", 0.4338, 0.8819, 0.3398], ["H", "2i", 0.3984, 0.5621, 0.813], ["O", "2i", 0.4678, 0.3286, 0.0947], ["N", "2i", 0.0403, 0.4712, 0.9222], ["N", "2i", 0.1598, 0.3488, 0.5981], ["N", "2i", 0.228, 0.8708, 0.5611], ["N", "2i", 0.3239, 0.7708, 0.2201]], "relaxed_in": "r²SCAN+rVV10", "starting_structure": "a measured one from the Crystallography Open Database"}, "values": {"electron_mass_mₑ": 1.6, "electron_masses_by_direction_mₑ": {"at 14° from c": 1.1, "at 15° from [110]": 1.7, "at 15° from [1−10]": 2.9}, "electron_density_of_states_mass_mₑ": 1.7, "effective_density_of_conduction_states_at_300_K_per_cm3": 5.4e+19, "conduction_bottom_at": "zone-boundary point k = (0.5, −0.5, 0)", "distance_to_the_next_conduction_band_eV": 0.78, "hole_mass_mₑ": 2.9, "hole_masses_by_direction_mₑ": {"at 7° from c": 1.2, "at 6° from the normal to the ac plane": 8.4, "at 10° from the normal to the bc plane": 9.1}, "hole_density_of_states_mass_mₑ": 4.0, "effective_density_of_valence_states_at_300_K_per_cm3": 2e+20, "valence_top_at": "zone-boundary point k = (0, 0.5, −0.5)", "distance_to_the_next_valence_band_eV": 0.83}, "ground_state": {"method": "r²SCAN+rVV10", "program": "dft", "energy_above_hull_meV_per_atom": 188, "magnetic_order": "none"}, "notes_on_the_results": {"notes": ["The remaining notes are on the crystal's structure and ground state.", "Its volume ends 8% smaller than in the measured structure from which it began. The calculation leaves out thermal and zero-point expansion.", "In our tests on crystals of molecules, so narrow a gap in r²SCAN+rVV10 was typically 25 to 40% narrower than HSE06's, which may itself be too narrow."]}, "run_times": {"this_property": ["r²SCAN+rVV10 single point with band energies, 5 runs (34 atoms, 36 k-points): from 10 s (bands at 106 k-points) to 19 s (bands at 320 k-points) on 16 vCPUs (AMD EPYC), summing to 78 s.", "BoltzTraP2, band interpolation and Boltzmann transport (34 atoms, 2 bands, 633 irreducible k-points): 7 s on 4 vCPUs (AMD EPYC).", "Together these used 21 vCPU-minutes."]}}